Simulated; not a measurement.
{"material": "amorphous Sb₂₅Si₂₀Ge₁₃Se₄₂", "family": "selector and phase-change alloys", "design": {"base": "Se", "second": "Ge", "second_percent": 13, "third": "Sb", "third_percent": 25, "fourth": "Si", "fourth_percent": 20}, "nominal_atomic_percent": {"Ge": 13.0, "Sb": 25.0, "Se": 42.0, "Si": 20.0}, "method": "One cell of this glass, which learned potentials quenched from the melt and DFT then relaxed. One cell's values scatter about the glass's. The melts were cooled under a load, which was chosen to bring six trial glasses near their measured densities. So fast a quench leaves more disorder than a real glass has, and the composition may really crystallise or unmix. VASP then calculated the cells in r²SCAN+rVV10 at one k-point, without spin. A learned potential proposes how the ions follow a strain or a field, and directions in which it slides are pinned. That can leave one cell's modulus a fifth too high. The moduli are Voigt's averages, an upper bound. Neighbours are counted within 0.4 Å of the sum of their covalent radii but not across four-membered rings, and their means are over the atoms. The mean bond length averages each kind of bond's median. The formation energy is from the elements' crystals and molecules, with no correction. The electrons' responses are plain r²SCAN's. The spectrum is of independent electrons on a finer mesh, with the empty bands raised by HSE06's shift. Tauc's line is fitted where α is 100,000 to 400,000 per cm. The index is at 1550 nm, from that spectrum alone. The index leaves out the defects' absorption, below the Tauc gap or under 0.25 eV in r²SCAN. A nearly gapless cell's index can be a fifth from the others'.", "check_against_measurements": {"summary": "Against measurements on chalcogenide films and glasses, this method's mean error, and its root-mean-square error in a change, were: density 3% low and 4% (32 cases, and 1 with no value); Young's modulus 14% low and 20% (32 cases); index 7% high and 11% (18 cases); dielectric constant κ 4% high and 24% (8 cases, and 2 with no value); Tauc gap 22% low and 29% (27 cases). Over amorphous materials of all sorts, they were 1% high and 2% for 50 bond lengths, and 1% high and 13% for 53 coordination numbers. Between like materials the Tauc gap did no better than predicting no change. There were too few cases to judge dielectric constant κ. No formation energy or thermal conductivity was compared.", "properties": {"density": {"bar": "met", "least_change_taken_as_resolved": "10%"}, "Young's modulus": {"bar": "missed, with an error in a change of 20%, against a bar of 13% and 44% for predicting no change", "least_change_taken_as_resolved": "22%"}, "refractive index": {"bar": "missed, with an error in a change of 11%, against a bar of 3.5% and 22% for predicting no change", "least_change_taken_as_resolved": "13%"}, "mean bond length": {"bar": "missed, with an error in a change of 2.7% among films, against a bar of 2% and 22% for predicting no change", "least_change_taken_as_resolved": "4%"}, "mean coordination number": {"bar": "missed, with an error in a change of 13% (15% among films), against a bar of 10% and 69% for predicting no change", "least_change_taken_as_resolved": "17%"}}, "failed": {"Tauc gap, between like materials": "an error in a change of 29%, against a bar of 9% and 24% for predicting no change"}}, "atoms_in_the_cell": {"Ge": 13, "Sb": 26, "Se": 43, "Si": 20}, "density_g_per_cm3": 4.41, "youngs_modulus_gpa": 20.907, "mean_coordination": 2.922, "mean_bond_length_angstrom": 2.505, "formation_energy_ev_per_atom": -0.156, "static_dielectric_constant": 11.884, "refractive_index": 3.225, "tauc_gap_ev": 1.03, "bulk_modulus_gpa": 16.163, "shear_modulus_gpa": 8.139, "electronic_dielectric_constant": 9.074, "hse06_gap_between_levels_at_gamma_ev": 1.067, "failures": [], "structure_from_the_learned_potential": {"cubic_cell_side_angstrom": 14.442, "positions_angstrom": {"Ge": [[11.179, 8.005, 13.928], [13.397, 11.083, 6.015], [7.848, 2.108, 12.507], [4.704, 9.973, 9.462], [8.804, 2.944, 3.787], [13.228, 12.902, 1.435], [9.595, 2.756, 9.202], [2.662, 9.14, 4.611], [8.275, 11.217, 3.906], [11.685, 10.465, 4.255], [1.289, 11.432, 8.855], [6.181, 10.411, 2.975], [0.682, 12.246, 12.206]], "Sb": [[2.623, 13.004, 10.498], [5.369, 4.05, 8.226], [6.699, 1.789, 6.898], [13.055, 13.531, 11.124], [12.707, 10.131, 14.312], [1.332, 12.313, 6.347], [9.506, 9.725, 5.717], [9.354, 7.296, 4.212], [9.379, 8.456, 1.52], [0.651, 10.623, 3.26], [7.592, 13.339, 5.414], [4.649, 14.223, 7.82], [0.085, 0.337, 7.033], [6.726, 9.47, 13.131], [2.491, 11.651, 1.355], [14.441, 8.492, 1.549], [4.192, 11.406, 4.4], [10.07, 11.342, 1.912], [5.8, 11.444, 0.561], [5.7, 11.697, 6.789], [6.11, 2.8, 4.252], [0.36, 9.574, 12.395], [5.824, 0.002, 3.445], [8.273, 12.78, 0.122], [6.957, 7.213, 0.473], [0.773, 0.66, 9.853]], "Se": [[12.009, 12.194, 7.7], [6.428, 12.476, 11.276], [0.247, 4.011, 8.228], [5.728, 3.495, 0.765], [12.93, 2.864, 5.029], [10.141, 11.769, 11.936], [14.244, 9.01, 6.925], [10.636, 0.044, 5.112], [5.211, 5.739, 12.541], [8.355, 4.438, 12.641], [2.388, 9.32, 8.911], [12.814, 6.34, 13.474], [12.521, 9.45, 10.135], [5.475, 7.57, 9.138], [13.734, 4.424, 2.191], [8.702, 9.981, 9.306], [2.23, 6.3, 10.871], [2.037, 5.652, 0.175], [11.633, 14.239, 14.411], [13.637, 0.462, 2.845], [3.598, 7.719, 2.724], [8.653, 13.724, 8.928], [9.487, 3.594, 6.029], [6.767, 6.815, 4.37], [11.536, 1.497, 8.308], [3.657, 4.914, 6.431], [0.581, 5.936, 5.085], [3.048, 2.824, 12.435], [9.753, 4.453, 2.1], [9.737, 7.925, 12.009], [4.865, 0.301, 14.167], [2.068, 1.655, 5.864], [0.955, 13.31, 14.358], [2.13, 2.209, 1.537], [11.032, 4.689, 9.995], [4.29, 9.299, 12.04], [2.091, 9.414, 14.426], [12.406, 8.144, 3.69], [11.935, 6.106, 6.819], [10.047, 1.511, 11.634], [6.276, 1.79, 10.719], [14.031, 3.035, 13.119], [3.354, 2.709, 9.22]], "Si": [[3.014, 5.087, 12.642], [11.773, 1.175, 1.769], [0.733, 3.777, 0.544], [6.798, 1.49, 0.228], [13.602, 4.621, 6.323], [10.453, 3.821, 11.954], [13.381, 7.408, 5.631], [6.509, 14.175, 9.69], [4.342, 7.204, 11.019], [12.075, 4.174, 13.598], [11.748, 3.508, 1.36], [10.373, 9.768, 10.857], [9.85, 0.902, 3.101], [3.866, 2.33, 0.066], [7.887, 0.171, 1.904], [8.462, 11.981, 10.375], [5.818, 8.075, 2.703], [11.137, 2.023, 6.179], [13.303, 11.572, 9.44], [2.27, 3.358, 7.327]]}}, "structure_relaxed_by_dft": {"cubic_cell_side_angstrom": 14.483, "positions_angstrom": {"Ge": [[11.246, 7.993, 13.985], [13.382, 11.14, 6.106], [7.912, 2.092, 12.554], [4.569, 9.979, 9.424], [8.854, 2.984, 3.752], [13.322, 12.902, 1.346], [9.658, 2.883, 9.269], [2.605, 9.148, 4.721], [8.234, 11.212, 3.836], [11.689, 10.678, 4.266], [1.217, 11.422, 8.941], [6.071, 10.438, 2.978], [0.738, 12.32, 12.275]], "Sb": [[2.653, 13.016, 10.512], [5.396, 4.092, 8.102], [6.827, 1.791, 6.898], [13.136, 13.622, 11.184], [12.789, 10.144, 14.41], [1.289, 12.358, 6.467], [9.474, 9.722, 5.648], [9.398, 7.287, 4.175], [9.332, 8.41, 1.453], [0.627, 10.694, 3.363], [7.592, 13.304, 5.406], [4.772, 14.28, 7.799], [0.056, 0.357, 7.113], [6.669, 9.448, 13.147], [2.484, 11.856, 1.504], [0.082, 8.558, 1.634], [4.102, 11.454, 4.463], [9.981, 11.266, 1.77], [5.724, 11.44, 0.523], [5.732, 11.665, 6.822], [6.161, 2.764, 4.243], [0.474, 9.65, 12.565], [5.822, 14.452, 3.432], [8.195, 12.821, 0.091], [6.873, 7.247, 0.499], [0.818, 0.66, 9.923]], "Se": [[11.987, 12.225, 7.815], [6.443, 12.456, 11.24], [0.285, 4.079, 8.141], [5.771, 3.534, 0.685], [12.964, 2.841, 4.992], [10.154, 11.792, 12.026], [14.049, 9.026, 7.048], [10.594, 0.081, 5.154], [5.227, 5.738, 12.415], [8.446, 4.427, 12.715], [2.243, 9.269, 8.948], [12.9, 6.323, 13.621], [12.622, 9.503, 10.332], [5.355, 7.578, 9.063], [13.856, 4.366, 2.224], [8.781, 9.99, 9.372], [2.151, 6.272, 10.907], [2.137, 5.636, 0.161], [11.638, 14.274, 14.469], [13.664, 0.333, 2.893], [3.55, 7.638, 2.916], [8.742, 13.795, 9.01], [9.527, 3.698, 5.974], [6.791, 6.82, 4.369], [11.581, 1.617, 8.314], [3.67, 4.864, 6.266], [0.541, 6.045, 5.009], [3.078, 2.784, 12.438], [9.834, 4.416, 2.015], [9.789, 7.924, 12.073], [4.93, 0.302, 14.219], [2.026, 1.598, 5.843], [1.026, 13.465, 14.39], [2.198, 2.216, 1.533], [11.238, 4.701, 10.131], [4.207, 9.313, 12.017], [2.196, 9.57, 0.118], [12.4, 8.34, 3.679], [11.953, 6.087, 6.764], [10.112, 1.536, 11.622], [6.318, 1.799, 10.747], [14.144, 3.035, 13.145], [3.406, 2.781, 9.156]], "Si": [[3.045, 5.061, 12.628], [11.829, 1.128, 1.814], [0.799, 3.778, 0.538], [6.862, 1.51, 0.245], [13.652, 4.654, 6.231], [10.564, 3.815, 12.044], [13.348, 7.48, 5.604], [6.577, 14.22, 9.733], [4.258, 7.219, 10.968], [12.19, 4.145, 13.688], [11.858, 3.452, 1.396], [10.43, 9.795, 10.957], [9.88, 0.928, 3.108], [3.911, 2.33, 0.033], [7.919, 0.156, 1.927], [8.521, 12.006, 10.404], [5.754, 8.089, 2.761], [11.147, 2.095, 6.173], [13.3, 11.621, 9.55], [2.284, 3.351, 7.247]]}}, "run_times": ["melt and quench on a learned NEP in LAMMPS, and an anneal on PET-MAD-S 1.6, 6 runs (98 to 102 atoms): 1,094 to 1,561 s each on 4 vCPUs (AMD EPYC).", "r²SCAN+rVV10 relaxation in VASP, 6 runs (98 to 102 atoms): 448 to 1,205 s each on 16 vCPUs (AMD EPYC).", "r²SCAN response to a field in VASP, 2 runs (98 to 102 atoms): 2,092 to 2,241 s each on 16 vCPUs (AMD EPYC).", "r²SCAN+rVV10 force constants in VASP, 2 runs (98 to 102 atoms): 526 to 634 s each on 16 vCPUs (AMD EPYC).", "r²SCAN+rVV10 elastic constants in VASP, 6 runs (98 to 102 atoms): 672 to 1,358 s each on 16 vCPUs (AMD EPYC).", "HSE06 levels in VASP, 4 runs (98 to 102 atoms): 172 to 219 s each on 16 vCPUs (AMD EPYC).", "r²SCAN optical spectrum in VASP, 4 runs (98 to 102 atoms): 435 to 1,052 s each on 16 vCPUs (AMD EPYC).", "r²SCAN response to a field in VASP, with no result, 2 runs: 93 to 17,634 s each on 16 vCPUs (AMD EPYC)."]}